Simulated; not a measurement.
{"formula": "Ba4ZnTiTa2O12", "space_group": "I4_1/amd", "property": "phonon spectrum", "method": {"name": "harmonic phonons by finite displacements in r²SCAN", "program": "Our DFT code for the forces and phonopy 4.13 for the interpolation, with our own scripts for the force constants and sums", "known_error": "In our tests of r²SCAN, 11 of 136 crystals with a measured structure had an imaginary mode, and in 7 crystals whose lowest mode was at 20i to 73i cm⁻¹, VASP's lay within 9 cm⁻¹ of it."}, "notes": ["The force constants are from frozen waves at 4 distinct wavevectors, on a superlattice that is at least 16 Å across.", "The LO–TO splitting is from Born charges and ε∞ found by perturbation theory in our DFT code with r²SCAN.", "The zone's boundary is listed only where a wave doubles the cell.", "The dispersion's lines are in the reciprocal axes of the conventional cell, and run from Γ up to the wave that doubles the primitive cell. A point with * is interpolated, which is least sure for the lowest branches, and can make a real mode imaginary. At ζ = 0 the longitudinal modes have their shift for that direction. Only the lowest and the highest modes are listed, and … stands for the rest.", "A negative frequency is an imaginary one.", "Wavevectors q are in the reciprocal axes of the conventional cell.", "The values leave out spin–orbit coupling.", "The remaining notes are on the crystal's structure and ground state.", "The gap in r²SCAN is typically 20 to 30% too narrow, by our tests."], "caution": "Some of these results are doubtful; see the notes after them.", "structure": {"origin_choice": 2, "cell": {"a": 8.112, "c": 16.376}, "sites": [["Ba", "16f", 0.2432, 0, 0], ["Zn", "4a", 0, 0.75, 0.125], ["Ti", "4b", 0, 0.25, 0.375], ["Ta", "8e", 0, 0.25, 0.1264], ["O", "8e", 0, 0.25, 0.0091], ["O", "8e", 0, 0.25, 0.2548], ["O", "16h", 0, 0.0021, 0.3783], ["O", "16h", 0, 0.0091, 0.1298]], "relaxed_in": "r²SCAN", "starting_structure": "a calculated one from the Alexandria database"}, "values": {"has_imaginary_modes": true, "most_imaginary_frequency_cm-1": -109, "most_imaginary_at": "Γ", "highest_frequency_cm-1": 805, "optical_frequencies_at_gamma_cm-1": [-109, -109, -78, -78, 92, 92, 92, 95, 95, 95, 96, 96, 96, 97, 98, 98, 99, 100, 100, 100, 101, 105, 121, 124, 124, 124, 128, 128, 137, 137, 137, 144, 146, 147, 147, 155, 155, 162, 167, 170, 172, 186, 186, 190, 190, 190, 190, 205, 209, 209, 218, 218, 241, 256, 256, 260, 260, 260, 262, 284, 284, 288, 289, 289, 291, 291, 294, 296, 297, 318, 322, 322, 324, 348, 348, 349, 349, 352, 352, 363, 377, 377, 382, 382, 417, 420, 420, 421, 440, 440, 451, 451, 459, 461, 470, 479, 479, 481, 481, 486, 493, 504, 518, 558, 560, 560, 570, 570, 586, 609, 712, 725, 726, 770, 770, 775, 805], "frequencies_at_zone_boundary_cm-1": {"q = (0, 0, 1)": [-101, -101, -84, -84, 68, 68, 71, 71, 89, 89, 92, 92, 92, 92, 98, 98, 100, 100, 100, 100, 110, 110, 110, 110, 111, 111, 116, 116, 134, 134, 134, 134, 148, 148, 152, 152, 156, 156, 156, 156, 167, 167, 170, 170, 177, 177, 188, 188, 190, 190, 203, 203, 204, 204, 223, 223, 252, 252, 254, 254, 264, 264, 282, 282, 288, 288, 295, 295, 306, 306, 309, 309, 314, 314, 322, 322, 353, 353, 358, 358, 360, 360, 370, 370, 396, 396, 411, 411, 434, 434, 441, 441, 444, 444, 458, 458, 458, 458, 479, 479, 482, 482, 503, 503, 523, 523, 560, 560, 571, 571, 586, 586, 698, 698, 715, 715, 776, 776, 793, 793], "q = (1/2, 0, 1/2)": [-100, -79, 58, 66, 75, 79, 81, 82, 90, 92, 93, 95, 99, 99, 101, 103, 105, 105, 105, 106, 107, 109, 113, 114, 115, 116, 127, 130, 134, 136, 142, 142, 148, 154, 155, 163, 166, 168, 169, 173, 175, 179, 181, 184, 186, 188, 200, 202, 204, 211, 212, 212, 220, 221, 222, 224, 234, 236, 238, 253, 262, 265, 267, 274, 277, 278, 285, 287, 297, 297, 305, 322, 323, 324, 330, 332, 342, 344, 351, 353, 362, 366, 378, 378, 394, 398, 401, 411, 434, 436, 441, 444, 445, 446, 449, 452, 462, 468, 471, 478, 479, 481, 494, 502, 511, 522, 533, 564, 565, 577, 605, 607, 702, 712, 725, 726, 774, 774, 789, 791], "q = (1/2, 1/2, 0)": [68, 68, 77, 77, 82, 82, 82, 82, 92, 92, 95, 95, 98, 98, 99, 99, 101, 101, 103, 103, 112, 112, 116, 116, 117, 117, 146, 146, 155, 155, 158, 158, 162, 162, 164, 164, 177, 177, 178, 178, 181, 181, 190, 190, 196, 196, 204, 204, 210, 210, 212, 212, 220, 220, 220, 220, 228, 228, 232, 232, 244, 244, 260, 260, 281, 281, 291, 291, 293, 293, 312, 312, 320, 320, 333, 333, 350, 350, 353, 353, 378, 378, 384, 384, 384, 384, 399, 399, 434, 434, 444, 444, 451, 451, 454, 454, 467, 467, 467, 467, 473, 473, 482, 482, 518, 518, 542, 542, 581, 581, 614, 614, 719, 719, 727, 727, 782, 782, 782, 782]}, "dispersion_cm-1": {"(ζ, 0, 0)": {"ζ = 0": [-109, -78, -78, 0, 0, 0, 92, 92, 92, 94, 95, 95, 96, 96, 96, 97, 98, 98, 99, 100, 100, 100, "…", 726, 770, 771, 775, 805], "ζ = 1/2*": [-100, -79, 64, 68, 70, 70, 87, 88, 91, 92, 96, 98, 99, 99, 99, 100, 100, "…", 726, 770, 782, 783, 793], "ζ = 1": [-101, -101, -84, -84, 68, 68, 71, 71, 89, 89, 92, 92, 92, 92, 98, 98, 100, 100, 100, 100, 110, 110, 110, 110, 111, 111, 116, 116, 134, 134, "…", 586, 586, 698, 698, 715, 715, 776, 776, 793, 793]}, "(ζ, ζ, 0)": {"ζ = 0": [-109, -78, -78, 0, 0, 0, 92, 92, 92, 94, 95, 95, 96, 96, 96, 97, 98, 98, 99, 100, 100, 100, "…", 726, 770, 771, 775, 805], "ζ = 1/4*": [28, 49, 67, 69, 76, 83, 85, 86, 87, 88, 91, 93, 95, 95, 98, "…", 727, 773, 776, 776, 799], "ζ = 1/2": [68, 68, 77, 77, 82, 82, 82, 82, 92, 92, 95, 95, 98, 98, 99, 99, 101, 101, 103, 103, 112, 112, 116, 116, 117, 117, 146, 146, 155, 155, "…", 614, 614, 719, 719, 727, 727, 782, 782, 782, 782]}, "(0, 0, ζ)": {"ζ = 0": [-109, -109, -78, -78, 0, 0, 0, 92, 92, 92, 95, 95, 95, 96, 96, 96, 97, 98, 99, 100, 100, 100, 101, 102, 105, "…", 726, 770, 772, 775, 805], "ζ = 1/2*": [-105, -105, -81, -81, 38, 38, 54, 87, 87, 91, 92, 93, 93, 98, 98, 98, 98, 99, 101, 102, 103, 103, "…", 720, 774, 774, 781, 802], "ζ = 1": [-101, -101, -84, -84, 68, 68, 71, 71, 89, 89, 92, 92, 92, 92, 98, 98, 100, 100, 100, 100, 110, 110, 110, 110, 111, 111, 116, 116, 134, 134, "…", 586, 586, 698, 698, 715, 715, 776, 776, 793, 793]}}, "density_of_states": {"bin_width_cm-1": 50, "percent_of_modes": [1, 11, 14, 13, 9, 8, 8, 7, 7, 8, 3, 3, 1, 0, 3, 3, 0], "percent_imaginary": 1.0}, "mean_frequency_cm-1": null, "zero_point_energy_meV_per_atom": null, "vibrational_entropy_J_per_K_mol_atoms": null, "isochoric_heat_capacity_J_per_K_mol_atoms": null}, "ground_state": {"method": "r²SCAN", "program": "our DFT code", "energy_above_hull_meV_per_atom": 8, "magnetic_order": "none"}, "notes_on_the_results": {"notes": ["There are imaginary modes at 3 of the 4 wavevectors that were calculated. The lowest calculated mode is 109i cm⁻¹ at Γ. It has 41% of its kinetic energy on O, 31% on Ta and 26% on Ti, and moves the atoms mostly perpendicular to c. Ti moves furthest. So the crystal would distort at 0 K, unless zero-point motion prevents it. Heat can make such a structure stable, which harmonic phonons can't show.", "The optical frequencies at Γ are without the shift of the longitudinal modes, which takes none above the highest.", "The sums over the modes don't count as values, since they need every mode to be real. With every imaginary mode, which is 1.0% of all, taken as a real one of the same size, the sums over the zone give a mean frequency of 298 cm⁻¹, a zero-point energy of 55.4 meV per atom, and at 298 K an entropy of 24.0 and a heat capacity of 20.4 J/(K·mol of atoms). The lowest gap in the spectrum runs from 615 to 688 cm⁻¹.", "The remaining notes are on the crystal's structure and ground state.", "Learned potentials relaxed some other structures of this formula and put them higher, and DFT didn't calculate them, so one may still be lower."]}, "run_times": {"this_property": ["Our DFT code, r²SCAN single point, 85 runs: from 15 s (40 atoms, 4×4×4 k-mesh) to 1.7 min (80 atoms, 32 k-points) on 16 vCPUs, summing to 88 min.", "Our DFT code, r²SCAN DFPT permittivity and Born charges with their ground state (40 atoms, 32 k-points, further k-points of its own for the field's response): 34 s on 16 vCPUs (Intel Xeon).", "phonopy, phonon spectrum and thermal properties from given force constants (40 atoms): 13 s on 4 vCPUs (AMD EPYC).", "phonopy, phonon density of states from given force constants (40 atoms): 5 s on 4 vCPUs (AMD EPYC).", "phonopy, phonon dispersion from given force constants (40 atoms): 2 s on 4 vCPUs (AMD EPYC).", "Together these used 24 vCPU-hours."]}}